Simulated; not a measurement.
{"formula": "Y4InSnN", "space_group": "Cmcm", "property": "Mössbauer parameters", "of": {"nucleus": "119Sn"}, "method": {"name": "r²SCAN", "program": "dft", "known_error": "In our tests its isomer shifts missed 27 measured ones by 0.12 mm/s on average, and its splittings were typically a quarter off, and too large for tin(II)."}, "notes": ["The parameters are for atoms at rest. Velocities are for the γ ray of 23.87 keV. The splitting has the sign of eQVzz, for the excited level's tabulated quadrupole moment Q of −132 mb (Stone, IAEA, INDC(NDS)-0833, 2021).", "The isomer shift is against CaSnO₃ or SnO₂, from the density at the nucleus by a straight line that is fitted to the measured shifts of 27 sites. How well it ranks similar crystals hasn't been tested.", "Spin–orbit coupling is left out, which can move the gradients at and beside In and Sn. In our tests it moved some heavy elements' by next to nothing, and Bi's in Bi₂Se₃ by over half."], "caution": "The crystal's structure or ground state is in some doubt; see the notes after the results.", "values": {"sites": {"Sn": {"isomer_shift_mm_per_s": 1.73, "quadrupole_splitting_mm_per_s": 0.45, "Vzz_1e21_V_per_m2": -5.42, "asymmetry": 0.0, "Vzz_axis": "along b (towards a neighbouring Y)"}}}, "structure": {"cell": {"a": 6.639, "b": 16.077, "c": 6.638}, "sites": [["Y", "4c", 0, 0.0875, 0.25], ["Y", "4c", 0, 0.4107, 0.25], ["Y", "8d", 0.25, 0.25, 0], ["In", "4c", 0, 0.8896, 0.25], ["Sn", "4c", 0, 0.6092, 0.25], ["N", "4c", 0, 0.2514, 0.25]], "relaxed_in": "r²SCAN", "starting_structure": "a calculated one from the Alexandria database"}, "ground_state": {"method": "r²SCAN", "program": "dft", "energy_above_hull_meV_per_atom": 42, "magnetic_order": "none"}, "notes_on_the_results": {"notes": ["By Löwdin's projections, Sn's valence shell holds 1.37 s and 3.39 p electrons, of which the p orbital along the axis of Vzz holds 1.17 electrons, and the two across it 1.11 each on average. These counts move charge from anions to cations, so they compare only between sites with like neighbours, and to about 0.03 electron. In our tests an imbalance of under 0.2 electron followed the gradient poorly. In a few test crystals an s electron was worth about +3.6 mm/s of shift, and a p electron −0.4.", "The remaining notes are on the crystal's structure and ground state.", "The ground state's bands, in r²SCAN, touch or overlap only slightly, and that functional can close a real gap."]}, "run_times": {"this_property": ["r²SCAN single point with electric field gradients, 2 runs (14 atoms): 11 s (256 k-points) and 25 s (512 k-points) on 16 vCPUs.", "r²SCAN single point (14 atoms, 256 k-points): 18 s on 16 vCPUs (AMD EPYC).", "Together these used 14 vCPU-minutes."]}}